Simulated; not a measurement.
{"formula": "ScVO2(SeO3)2", "space_group": "P2_1/c", "property": "point defect", "of": {"defect": "O vacancy", "site": ["O", "4e", 0.4956, 0.5723, 0.9694]}, "method": {"name": "HSE06 supercell at one k-point, with the atoms held where r²SCAN left them after a search in PBEsol, and corrected for its size", "program": "VASP 6.6.1, with our DFT code for the band gap and the permittivities, and pydefect 0.10.1 for the correction", "known_error": "Seven anion vacancies' levels were 0.5 eV from measured ones on average."}, "notes": ["Only the nearest neighbours are listed, so longer bonds may be left out.", "The remaining notes are on the crystal's structure and ground state.", "A real form can lie above another if it is made at high pressure or temperature. DFT can also misrank two forms, as r²SCAN puts rutile above anatase, and hcp Co above bcc.", "In our tests on thirteen oxides of pentavalent V, the gap in r²SCAN was from 13% narrower than the measured one to 30% wider, and more often wider."], "caution": "Some of these results are doubtful; see the notes after them.", "values": {"host_band_gap_eV": 3.96, "stable_charges": [2, 1, 0, -1, -2], "transition_levels": [{"charges": "+2/+1", "above_valence_band_eV": 1.56, "below_conduction_band_eV": 2.4}, {"charges": "+1/0", "above_valence_band_eV": 2.4, "below_conduction_band_eV": 1.56}, {"charges": "0/-1", "above_valence_band_eV": 2.78, "below_conduction_band_eV": 1.18}, {"charges": "-1/-2", "above_valence_band_eV": 3.71, "below_conduction_band_eV": 0.25}]}, "structure": {"cell": {"a": 6.621, "b": 15.919, "c": 6.683, "beta": 92.87}, "sites": [["Sc", "4e", 0.0584, 0.1983, 0.3555], ["V", "4e", 0.3314, 0.0166, 0.3152], ["Se", "4e", 0.0417, 0.1049, 0.851], ["Se", "4e", 0.4338, 0.684, 0.9731], ["O", "4e", 0.0247, 0.1766, 0.0361], ["O", "4e", 0.07, 0.1818, 0.6776], ["O", "4e", 0.1205, 0.0688, 0.3676], ["O", "4e", 0.2088, 0.5809, 0.6926], ["O", "4e", 0.2511, 0.6836, 0.1374], ["O", "4e", 0.37, 0.2177, 0.3828], ["O", "4e", 0.4242, 0.0618, 0.1301], ["O", "4e", 0.4956, 0.5723, 0.9694]], "relaxed_in": "r²SCAN", "starting_structure": "a measured one from the Crystallography Open Database"}, "ground_state": {"method": "r²SCAN", "program": "our DFT code", "energy_above_hull_meV_per_atom": 7, "magnetic_order": "none"}, "notes_on_the_results": {"notes": ["Charges from +2 to −2 were calculated, in a supercell of 96 atoms whose images lie 9.2 Å apart. There, at one mean-value k-point, away from Γ, VASP relaxed 14 defect structures with PBEsol, and then, with r²SCAN, the best at each charge that the defect held. A relaxation stops, often at its first step in the second functional, once it is predicted to gain under 4 meV more in the first or 8 meV in the second, and that gain is counted. One that runs out of steps may have up to 50 meV left. The size correction (after Kumagai and Oba) uses a static permittivity of 7.0 to 10.4 by axis. Of two sites it is on the one that is lowest at a charge of +2, by 0.04 eV in PBEsol. Its other charges were started only there, and on another site its levels may differ. Of the eight sites that O has, only three were calculated.", "VASP then ran HSE06 on five of the defect's structures and on the perfect cell, with the atoms held. Those are the states that were stable in r²SCAN or might become so, and the hybrid hasn't tested any other charge. The valence-band top is the perfect cell's highest level, moved by r²SCAN's step from its k-point to the true top, and the gap of 4.0 eV is HSE06's by our DFT code.", "As the Fermi level rises through the gap, the defect's charge goes from +2 to +1, then 0, then −1, then −2. (+2/+1) lies 1.56 eV above the valence-band top and 2.40 eV below the conduction-band bottom. (+1/0) lies 2.40 eV above the valence-band top and 1.56 eV below the conduction-band bottom. (0/−1) lies 2.78 eV above the valence-band top and 1.18 eV below the conduction-band bottom. (−1/−2) lies 3.71 eV above the valence-band top and 0.25 eV below the conduction-band bottom.", "Counting from the valence-band top, the study from r²SCAN's energies, in the same gap, has (+2/+1) at 1.52 eV; (+1/0) at 2.33 eV; (0/−1) at 2.66 eV; (−1/−2) at 3.55 eV.", "At a charge of +2, its nearest Se (at first 1.83 Å away) moves about 0.45 Å outwards, and its 2 nearest V (at first 2.00 to 2.03 Å away) move about 0.15 Å outwards. At a charge of +1, with one unpaired electron and 52% of the atoms' spin on one Se, its nearest Se (at first 1.83 Å away) moves about 0.15 Å outwards, and its 2 nearest V (at first 2.00 to 2.03 Å away) move about 0.15 Å outwards. At a charge of 0, its nearest Se (at first 1.83 Å away) moves about 0.3 Å inwards, and its 2 nearest V (at first 2.00 to 2.03 Å away) move about 0.05 Å outwards. At a charge of −1, with one unpaired electron and 57% of the atoms' spin on one Se, one O atom nearby moves 1.2 Å, to lie between two empty sites, and then has 2 V at 1.77 to 1.84 Å, while 3 other O atoms move 0.8 to 0.9 Å. At a charge of −2, its nearest Se (at first 1.83 Å away) moves about 0.25 Å inwards, and its 2 nearest V (at first 2.00 to 2.03 Å away) move by up to 0.6 Å outwards and 0.2 Å inwards.", "It didn't settle on every site, so a lower one may have been missed. That near the conduction-band bottom, and at so high a charge, (−1/−2) may not lie in the gap at all, given the error of the correction for the cell's size.", "In the study in r²SCAN, the last electron at a charge of −2 is bound hardly more deeply, if at all, than one that traps itself in the perfect crystal, which gains 0.82 eV with its self-interaction avoided. So it may belong or pass to the host, and that charge may not be stable. In such a compound of V, HSE06's gap may be too wide as well as too narrow, and the levels' depths err with it.", "The remaining notes are on the crystal's structure and ground state.", "The crystal lies 7 meV per atom above another structure of this formula, a measured one (COD 4336278) in space group P2_1/c too but with its atoms arranged differently."]}, "run_times": {"this_property": ["Our DFT code, r²SCAN single point (48 atoms, 16 k-points): 14 s on 16 vCPUs (AMD EPYC).", "Our DFT code, HSE06 single point with band energies (48 atoms, 16 k-points, bands at 1 k-point): 7.8 min on 32 vCPUs (AMD EPYC).", "Our DFT code, r²SCAN single point with band energies (48 atoms, 30 k-points, bands at 4 k-points): 20 s on 16 vCPUs (AMD EPYC).", "Our DFT code, r²SCAN DFPT Γ-point phonons, permittivity and Born charges with their ground state (48 atoms, 24 k-points, further k-points of its own for the field's response): 5.2 min on 16 vCPUs (AMD EPYC).", "pydefect, finite-size charge corrections, 18 runs: 2 to 4 s each on 4 vCPUs, summing to 62 s.", "Its runs, timed or not, include those on the perfect crystal, and the semilocal search for the defect's structures."]}}